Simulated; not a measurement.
{"material": "amorphous Si₄O₅N₂", "defect": "Br in place of O", "method": "These results are calculated by density functional theory, in the hybrid HSE06 unless a key names another functional. The film is modelled by 6 periodic cells, with no surface, which were chosen from 32 for a low energy, a wide gap and few dangling bonds. First learned NEP potentials quenched them from the melt at about 4 K/ps and a chosen density, with springs against gas molecules, and the learned PET-MAD-S 1.6 annealed those. r²SCAN then aged each by keeping whichever of over 100 local disturbances lowered it, and r²SCAN+rVV10 relaxed it to zero stress. Plain r²SCAN then relaxed its atoms once more. Each site is a random O atom of a cell. The film only relaxes about the defect, and isn't melted or annealed with it, so an impurity that was there during growth may be bonded otherwise. Our plane-wave PAW DFT code relaxed each charge at fixed volume and spin, first in r²SCAN (500 eV) from distorted starts and from the neighbouring charges' structures, and then in HSE06 (450 eV) from the best of those, at the k-point (¼, ¼, ¼), with Γ too for the band edges. Spin–orbit coupling and zero-point motion are left out. Charged cells have Kumagai and Oba's correction, and vertical levels that of Gake et al., both in our own code, with the film's dielectric constants from perturbation theory in r²SCAN, at Γ in one to three of its cells.", "known_error": "In our tests, mostly on vacancies, H and main-group guests in oxides and nitrides, a site's thermodynamic level in HSE06 moved by 0.05 eV in VASP at the same structures (root mean square), by 0.2 in a cell four times as large, and by 0.2 with 60% more starts, which moved a mean of six sites by 0.1. Most hardly moved, and a few by 1 eV or more. Those starts moved HSE06's vertical levels by 0.4 eV, and formation energies in both HSE06 and r²SCAN by 0.2, apart from two sites in Si₃N₄. Where we compared them, HSE06's gaps of such cells lay from about 1.5 eV under measured ones (SiO₂ and AlN) to about 1 over (Nb₂O₅), so whether a level near an edge is in a real film's gap isn't settled.", "check_against_measurements": "We found no measured level of an identified defect in an amorphous nitride. In HSE06, eleven vertical levels in amorphous oxides were 0.9 eV from measured absorption, photoemission and detrapping energies (root mean square), which misses our bar of 0.6, though an absorption also has the attraction that these leave out. The error in a change was 1.2 eV, against 2.1 for predicting none. HSE06's thermodynamic levels in two silicate glasses failed against redox potentials in melts: under 80% of pairs were in order, and changes were worse than predicting none. A melt compensates each charge and these cells don't, and the errors follow the defect's charge, by about 1 eV for each unit.", "warnings": ["Some of these results are doubtful; see the notes after them."], "definitions": "A level is the Fermi level at which two relaxed charges are equal in energy, whatever barrier lies between them. A vertical level keeps the atoms of its first charge, and has no attraction between electron and hole. Each method's edges are its own highest filled and lowest empty levels of the same cell with nothing added. They can be tail states, and they and the film's own traps can lie on the miscoordinated atoms that a fast quench leaves. U is the level at which a charge gains an electron less that at which it loses one. It is given only at sites where every carrier is on or beside the defect, so its mean needn't be the difference of the mean levels. A carrier counts as spread if under about half of it lies in a sphere of 15 atoms' volume. So small a cell can't hold a shallow, hydrogen-like state. A state with no unpaired electron is spin-restricted. Each method has its own state of each charge, which is the lowest that it found, except that one with a spread carrier has to be 0.7 eV lower to count, and one with a carrier trapped elsewhere 0.5 eV. Charges that weren't tried can be lower, as the film itself can trap further carriers. A bond is any contact within 0.45 Å of the covalent radii's sum that no third atom bridges at over 80°. Formation energies have the Fermi level at the method's own valence edge, and exchange atoms with solid Br₂ and O₂ molecules. They leave out what the glass itself gained, where undoing the defect shows a gain. An atom's spin or share is that in its Voronoi cell.", "charges_tried": ["+1", "0", "−1"], "site": "2 of 6", "place_angstrom": [6.6, 1.35, 3.65], "bonds_of_the_O_that_was_there_in_r2scan": "Si at 1.60, Si at 1.60 Å", "the_host_cells_atoms_by_number_of_bonds_in_r2scan": {"N": {"3": 20}, "O": {"2": 50}, "Si": {"4": 40}}, "structure_before_relaxing_made_from_the_r2scan_host": {"lattice_angstrom": [[11.634, -0.256, 0.171], [-0.246, 10.845, -0.217], [0.17, -0.221, 11.274]], "positions_angstrom": {"N1": [8.32, 10.47, 7.7], "N2": [6.98, 2.44, 10.48], "N3": [9.08, 9.71, 2.35], "N4": [3.96, 1.21, 9.97], "N5": [8.33, 8.08, 0.65], "N6": [2.62, 1.89, 1.25], "N7": [1.81, 10.09, 5.14], "N8": [1.41, 1.36, 3.61], "N9": [5.89, -0.08, 9.21], "N10": [10.74, 10.32, 4.77], "N11": [5.42, 3.19, 5.36], "N12": [10.48, 3.26, 8.0], "N13": [1.07, 9.55, 2.85], "N14": [8.21, -0.28, 4.99], "N15": [11.22, 9.08, 0.45], "N16": [10.86, 7.43, 2.22], "N17": [5.6, 4.95, 9.58], "N18": [10.18, 1.37, 3.58], "N19": [5.34, 3.08, 8.09], "N20": [-0.11, 7.8, 4.72], "O21": [5.24, 10.31, 4.9], "O22": [11.15, 0.43, 7.83], "O23": [4.52, 2.61, 2.85], "O24": [7.87, 3.74, 8.15], "O25": [1.38, 0.36, 10.49], "O26": [5.9, 7.86, 4.61], "O27": [11.75, 2.07, 5.91], "O28": [9.12, 4.36, 5.88], "O29": [1.71, 5.86, 5.17], "O30": [5.25, 1.02, 0.85], "O31": [6.88, 5.55, 5.53], "O32": [10.81, 0.75, 0.96], "O33": [8.95, 2.41, 1.3], "O34": [11.31, 6.09, 7.1], "O35": [4.63, 5.37, 6.89], "O36": [10.32, 8.5, 7.99], "O37": [0.43, 4.8, 9.52], "O38": [9.09, 1.88, 6.39], "O39": [10.16, 10.27, 9.82], "O40": [7.41, 8.49, 9.22], "O41": [11.44, 5.17, 3.67], "O42": [3.54, 6.33, 0.11], "O43": [1.93, 2.99, 10.53], "O44": [4.68, 5.6, 4.21], "O45": [3.8, 8.44, 5.98], "O46": [1.3, 2.67, 8.06], "O47": [5.39, 4.92, 1.01], "O48": [9.62, 3.59, 10.44], "O49": [6.78, 3.88, 3.09], "O50": [9.83, 5.87, 9.06], "O51": [6.67, 6.44, 2.63], "O52": [2.02, 3.88, 3.31], "O53": [6.73, 1.18, 6.71], "O54": [2.93, 9.96, 7.92], "O55": [6.09, 7.11, 11.06], "O56": [4.26, 7.54, 2.4], "O57": [2.06, 6.27, 2.49], "O58": [3.76, 0.11, 2.95], "O59": [8.78, 6.82, 6.79], "O60": [7.9, 4.72, 0.89], "O61": [6.95, 9.66, 11.48], "O62": [6.14, 9.01, 7.02], "O63": [4.24, 1.04, 7.07], "O64": [9.13, 6.36, 4.19], "O65": [6.45, 9.67, 2.68], "O66": [0.09, 3.08, 1.82], "O67": [2.95, 4.62, 8.71], "O68": [2.01, 8.18, 0.84], "O69": [1.51, 8.06, 6.86], "Si70": [2.51, 9.27, 6.49], "Si71": [5.29, 8.89, 5.67], "Si72": [1.54, 2.6, 2.43], "Si73": [11.56, 1.11, 4.63], "Si74": [6.72, -0.16, 4.16], "Si75": [0.34, 9.4, 4.43], "Si76": [10.49, 4.37, 9.31], "Si77": [3.0, 7.06, 1.46], "Si78": [7.26, 8.17, 10.78], "Si79": [9.61, -0.23, 3.99], "Si80": [10.37, 1.9, 1.97], "Si81": [0.77, 6.97, 5.93], "Si82": [4.51, 4.57, 8.3], "Si83": [0.61, 8.67, 1.5], "Si84": [8.27, 3.31, 0.14], "Si85": [5.83, 2.75, 3.75], "Si86": [5.39, 4.93, 5.53], "Si87": [6.72, 4.99, 1.93], "Si88": [8.46, 5.8, 5.57], "Si89": [2.5, 1.51, 10.84], "Si90": [2.34, -0.09, 3.72], "Si91": [1.65, 3.8, 9.18], "Si92": [5.25, 5.72, 11.05], "Si93": [8.2, 0.55, 6.51], "Si94": [1.43, 5.33, 3.64], "Si95": [11.58, -0.48, 11.16], "Si96": [4.25, 0.28, 8.54], "Si97": [6.59, 3.53, 9.15], "Si98": [11.54, 2.0, 7.51], "Si99": [5.68, 1.1, 10.53], "Si100": [7.59, 9.44, 1.58], "Si101": [9.94, 10.1, 8.23], "Si102": [10.06, 6.89, 7.78], "Si103": [6.86, 9.72, 8.29], "Si104": [9.06, 3.33, 7.1], "Si105": [5.33, 6.9, 3.45], "Si106": [5.42, 2.12, 6.72], "Si107": [4.08, 1.36, 1.93], "Si108": [10.67, 6.61, 3.7], "Si109": [9.84, 8.48, 1.32], "Br110": [6.6, 1.35, 3.65]}}, "gap_in_hse06_ev": 5.33, "gap_in_r2scan_ev": 4.35, "levels": [{"charges": "+1/0", "above_valence_edge_in_hse06_ev": 2.32, "below_conduction_edge_in_hse06_ev": 3.01, "above_valence_edge_in_r2scan_ev": 1.52, "notes_on_hse06": ["Here a carrier lies mainly on the film's atoms beyond the defect's first neighbours at charge 0, in a trap that the film has anyway or that the defect made."]}, {"charges": "0/−1", "above_valence_edge_in_hse06_ev": 1.31, "below_conduction_edge_in_hse06_ev": 4.01, "above_valence_edge_in_r2scan_ev": 0.76, "notes_on_hse06": ["Here a carrier lies mainly on the film's atoms beyond the defect's first neighbours at charge 0, in a trap that the film has anyway or that the defect made."]}, {"charges": "+1/−1", "above_valence_edge_in_hse06_ev": 1.82, "below_conduction_edge_in_hse06_ev": 3.51, "above_valence_edge_in_r2scan_ev": 1.14}], "states_in_hse06": [{"charge": "+1", "unpaired_electrons": 0, "lowest_of_the_charges_tried_at_fermi_levels": "below 1.82 eV", "formation_energy_in_r2scan_ev": 5.06, "correction_included_in_hse06_ev": 0.48, "bonds_of_the_added_Br": "Si at 2.26, Si at 2.27 Å", "unpaired_electrons_tried_in_either_method": [0], "starts": {"HSE06": 2, "r²SCAN": 10}, "largest_force_ev_per_angstrom": 0.013, "relaxed_positions_of_atoms_that_moved_over_0.15_angstrom": {"N14": [8.29, -0.41, 5.07], "O26": [5.83, 7.79, 4.73], "O49": [6.67, 4.04, 3.12], "O61": [6.94, 9.59, 11.61], "O65": [6.51, 9.28, 2.79], "Si74": [6.83, -0.56, 4.24], "Si85": [5.65, 3.0, 3.75], "Si100": [7.63, 9.27, 1.63], "Br110": [7.1, 1.38, 3.11]}}, {"charge": "0", "unpaired_electrons": 1, "carriers": "some trapped elsewhere in the film", "formation_energy_in_r2scan_ev": 6.58, "bonds_of_the_added_Br": "Si at 2.21 Å", "shortest_new_or_shortened_unbridged_contacts_between_the_films_cations": ["Si74–Si85 at 2.31 Å"], "atoms_with_most_spin": [{"atom": "N5", "spin": 0.86, "from_the_added_atom_angstrom": 3.4, "bonds": "Si at 1.72, Si at 1.72 Å"}], "other_minima": [{"uncorrected_energy_over_this_in_hse06_ev": 1.04, "unpaired_electrons": 1, "carriers": "on or beside the defect"}, {"uncorrected_energy_over_this_in_hse06_ev": 2.01, "unpaired_electrons": 1}], "unpaired_electrons_tried_in_either_method": [1], "starts": {"HSE06": 3, "r²SCAN": 12}, "largest_force_ev_per_angstrom": 0.016, "relaxed_positions_of_atoms_that_moved_over_0.15_angstrom": {"N3": [8.86, 9.59, 2.34], "N5": [8.73, 7.88, 0.14], "N14": [8.2, -0.08, 5.0], "N15": [11.21, 9.18, 0.57], "N17": [5.47, 4.88, 9.61], "N18": [10.21, 1.28, 3.45], "O21": [5.3, 10.5, 4.78], "O23": [4.71, 2.37, 2.95], "O25": [1.57, 0.28, 10.6], "O26": [5.98, 8.06, 4.43], "O32": [10.86, 0.91, 0.77], "O33": [9.08, 2.63, 1.35], "O39": [10.49, 10.19, 9.69], "O40": [7.13, 8.49, 9.4], "O44": [4.64, 5.74, 4.3], "O45": [3.91, 8.62, 5.86], "O47": [5.27, 4.72, 1.12], "O55": [6.45, 6.58, 11.14], "O61": [6.61, 8.8, 12.13], "O65": [6.6, 11.01, 2.51], "O69": [1.64, 8.02, 6.81], "Si71": [5.4, 9.07, 5.54], "Si74": [6.74, 0.51, 4.3], "Si78": [7.27, 7.9, 10.92], "Si85": [5.95, 2.65, 3.95], "Si87": [6.63, 4.87, 2.0], "Si92": [5.25, 5.53, 11.14], "Si100": [7.43, 10.08, 1.53], "Br110": [8.15, 0.33, -0.11]}}, {"charge": "−1", "unpaired_electrons": 0, "carriers": "on or beside the defect", "lowest_of_the_charges_tried_at_fermi_levels": "above 1.82 eV", "formation_energy_in_r2scan_ev": 7.33, "correction_included_in_hse06_ev": 0.19, "bonds_of_the_added_Br": "Si at 2.33, Si at 2.71 Å", "shortest_new_or_shortened_unbridged_contacts_between_the_films_cations": ["Si74–Si85 at 2.34 Å"], "other_minima": [{"uncorrected_energy_over_this_in_hse06_ev": 0.09, "unpaired_electrons": 0}], "unpaired_electrons_tried_in_either_method": [0, 2], "starts": {"HSE06": 2, "r²SCAN": 24}, "largest_force_ev_per_angstrom": 0.037, "relaxed_positions_of_atoms_that_moved_over_0.15_angstrom": {"N3": [8.97, 9.63, 2.43], "N5": [8.44, 8.39, 0.42], "N14": [8.21, -0.07, 5.01], "N17": [5.43, 4.89, 9.58], "O21": [5.32, 10.49, 4.74], "O23": [4.67, 2.35, 2.98], "O25": [1.52, 0.35, 10.59], "O26": [5.97, 8.02, 4.44], "O32": [10.82, 0.88, 0.84], "O33": [9.09, 2.67, 1.39], "O38": [9.09, 1.88, 6.55], "O39": [10.45, 10.2, 9.72], "O40": [7.07, 8.44, 9.35], "O45": [3.91, 8.62, 5.85], "O47": [5.25, 4.71, 1.1], "O55": [6.48, 6.54, 11.12], "O58": [3.7, -0.03, 2.87], "O61": [6.32, 8.93, 11.96], "O62": [6.2, 9.11, 6.91], "O65": [6.69, 10.75, 2.45], "Si71": [5.4, 9.07, 5.52], "Si74": [6.78, 0.4, 4.17], "Si78": [7.14, 7.96, 10.92], "Si85": [5.97, 2.58, 3.9], "Si87": [6.62, 4.85, 1.97], "Si92": [5.24, 5.53, 11.11], "Si100": [7.53, 9.75, 1.42], "Br110": [8.05, 0.43, -0.11]}}], "notes_on_the_results": {"warnings": ["HSE06 often shares a hole between two O in silica, as at five of our six sites of Al there, where spin resonance finds it on one."]}}